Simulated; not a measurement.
{"property": "binding energies and charge levels of a defect pair", "host": "rutile TiO₂", "formula": "TiO2", "space_group": "P4_2/mnm", "defect": "F on a site of O next to a vacancy of Ti", "symbol": "F_O–v_Ti", "method": "The defects' values and the gaps are calculated by DFT, and not measured. The main ones are the hybrid HSE06's, with r²SCAN's beside them where those were obtained. The program is the DFT code, a plane-wave PAW code, at 420 eV, with one mean-value k-point in each supercell. In every functional the cell is held at r²SCAN's lattice, and the host's sites and the distances between them are r²SCAN's. At each charge r²SCAN relaxed many starts in the small cell (sites, bonds made or broken, spins and random moves), and the best of those in the main cell. HSE06 then relaxed the best few at the charges that might be stable, with further starts where a carrier might settle on one atom. Charged cells have Kumagai and Oba's correction (Phys. Rev. B 89, 195205), by our own code, with the static permittivity. Band edges are the perfect crystal's in the same functional, a hybrid's from a coarse mesh plus r²SCAN's change to a fine one, and they aren't shifted to the measured gap. As a check of the size, r²SCAN's lowest structures were relaxed again in the large cell. There is no spin–orbit coupling, dispersion term or vibrational energy. Each run's spin is collinear and fixed. Open shells with no net spin were tried only on dangling bonds in a covalent crystal, or where some moments had turned over by themselves. Holes on separate anions were mostly tried only with parallel spins, so their net spin is undecided.", "known_error": "Against 60 measured levels of pairs, most of them in Si and none a deep one in an oxide, this method's HSE06 missed by 0.09 eV on average and by at most 0.42, so close levels or spins may be in the wrong order, and 14 of the 60 came out metastable or at or beyond a band's edge. Against 18 measured binding energies HSE06 missed by 0.21 eV on average and by at most 0.74, nearly always binding too strongly. Other functionals' values weren't checked against measurements. Levels in wide-gap oxides and nitrides are probably less sure, since they move with the share of exact exchange. The large cell moved about 95% of r²SCAN's levels and bindings by 0.09 eV or less, though it tends to move a layered host's further. Searching 61 defects again, with three times the random moves, found a lower state in HSE06 for 5 of them, by 0.2 to 0.5 eV, and at 7 of 183 stable charges.", "definitions": "The two parts are nearest neighbours of their kinds of site, and an interstitial lies beside its partner or on an atom beside it. A binding energy is the separate parts' energy less the pair's, so it's positive where they attract. At a fixed charge the parts share it in the cheapest way that their counted states allow, which may leave a hole (h⁺) or an electron (e⁻) to the crystal. At a given Fermi level each has its own stable charge, and electrons come and go at that level. A neutral defect is the lowest of its neutral state and its charged ones with their carriers given to the crystal, at the band's edge or self-trapped. Each charge has the lowest sites, shape and spin that were found for it, so a level may join states on unlike sites. Levels are thermodynamic. Stable charges, structures and unlabelled values are HSE06's. A level at or just beyond an edge is of a localised state, and may lie inside the real gap, above all where HSE06's is too narrow. Another functional's values are for the same charges, from its own valence band, and may lie outside its own gap. They're left out where no such state was obtained in it, or its lowest isn't counted. A state isn't counted if a carrier has over 30% of its weight spread on the far half of the atoms, so shallow, hydrogen-like levels are missing, and such a donor or acceptor shows as charged across the gap. Nor is one in which the host breaks down at an extreme charge, by joining its anions with more holes than the parts bring or by further atoms leaving their sites, though most that have a milder charge's shape do count, as do most pairs with v_O at +2. Such states weren't searched in full. A state's energy is its cell's less the perfect cell's, with its electrons exchanged at the valence band's top and no reservoir for its atoms. Its nearest atoms are in Å from its middle. An atom's moment is the spin in its share of the cell, which can be a neighbour's dangling bond's. A small v is a vacancy.", "notes_with_values_in_HSE06_unless_they_name_another_method": ["Some of these results are doubtful; see the notes after them."], "band_gap_eV": {"HSE06": 3.38, "r2SCAN": 2.22}, "binding_energies": {"at_fixed_charge": [{"reaction": "F_O(+1) + v_Ti(0) + h⁺ → F_O–v_Ti(+2)", "doubt": "Undecided, since in HSE06 it would move by -0.9 eV with the rearranged states that aren't counted.", "binding_eV": {"HSE06": 0.48}}, {"reaction": "F_O(+1) + v_Ti(0) → F_O–v_Ti(+1)", "binding_eV": {"HSE06": 0.32, "r2SCAN": 0.32, "r2SCAN_in_the_large_cell": 0.34}}, {"reaction": "F_O(+1) + v_Ti(-4) → F_O–v_Ti(-3)", "binding_eV": {"HSE06": 0.34, "r2SCAN": 0.31, "r2SCAN_in_the_large_cell": 0.36}}], "by_fermi_level_in_HSE06": [{"fermi_level": "the host's own trapped hole's", "reaction": "F_O(+1) + v_Ti(0) → F_O–v_Ti(+2) + e⁻", "doubt": "Undecided, since in HSE06 it would move by -0.9 eV with the rearranged states that aren't counted.", "binding_eV": {"HSE06": 0.48}}, {"fermi_level": "mid-gap", "reaction": "F_O(+1) + v_Ti(-4) → F_O–v_Ti(-3)", "binding_eV": {"HSE06": 0.34}}, {"fermi_level": "the host's own trapped electron's", "reaction": "F_O(0) + v_Ti(-4) → F_O–v_Ti(-3) + e⁻", "binding_eV": {"HSE06": 0.17}}], "between_neutral_defects_in_HSE06": {"binding_eV": {"HSE06": 2.08}, "with_their_carriers_in_the_crystal": []}, "further_apart_in_r2SCAN": {"charge": -3, "about": "Some pairings beyond nearest neighbours, on the nearest pair's kinds of site, each relaxed once at its spin, with no search. A negative energy means that it's bound more strongly.", "pairings": [{"sites_apart_Å": 3.49, "energy_above_the_nearest_pair_eV": {"r2SCAN": 0.57}}, {"sites_apart_Å": 3.56, "energy_above_the_nearest_pair_eV": {"r2SCAN": 0.49}}, {"sites_apart_Å": 4.08, "energy_above_the_nearest_pair_eV": {"r2SCAN": 0.47}}, {"sites_apart_Å": 4.52, "energy_above_the_nearest_pair_eV": {"r2SCAN": 0.47}}, {"sites_apart_Å": 4.57, "energy_above_the_nearest_pair_eV": {"r2SCAN": 0.48}}]}}, "stable_charges_in_HSE06": [2, 1, -3], "charge_transition_levels": [{"transition": "(+2/+1)", "above_valence_band_eV": {"HSE06": 0.36}, "below_conduction_band_in_HSE06_eV": 3.02}, {"transition": "(+1/-3)", "above_valence_band_eV": {"HSE06": 1.07, "r2SCAN": 0.31, "r2SCAN_in_the_large_cell": 0.35}, "below_conduction_band_in_HSE06_eV": 2.32}], "levels_of_metastable_charges_between": [{"transition": "(+1/0)", "above_valence_band_eV": {"HSE06": 1.35, "r2SCAN": 0.6}, "below_conduction_band_in_HSE06_eV": 2.04}, {"transition": "(0/-1)", "above_valence_band_eV": {"HSE06": 1.3, "r2SCAN": 0.57}, "below_conduction_band_in_HSE06_eV": 2.08}, {"transition": "(-1/-2)", "above_valence_band_eV": {"HSE06": 1.34}, "below_conduction_band_in_HSE06_eV": 2.04}, {"transition": "(-2/-3)", "above_valence_band_eV": {"HSE06": 0.28}, "below_conduction_band_in_HSE06_eV": 3.11}], "parts_alone": {"F_O": {"stable_charges_in_HSE06": [1, 0], "charge_transition_levels": [{"transition": "(+1/0)", "above_valence_band_eV": {"HSE06": 3.11}, "below_conduction_band_in_HSE06_eV": 0.28}]}, "v_Ti": {"stable_charges_in_HSE06": [0, -4], "charge_transition_levels": [{"transition": "(0/-4)", "above_valence_band_eV": {"HSE06": 1.07, "r2SCAN": 0.31, "r2SCAN_in_the_large_cell": 0.35}, "below_conduction_band_in_HSE06_eV": 2.31}], "levels_of_metastable_charges_between": [{"transition": "(0/-1)", "above_valence_band_eV": {"HSE06": 1.39, "r2SCAN": 0.64, "r2SCAN_in_the_large_cell": 0.67}, "below_conduction_band_in_HSE06_eV": 1.99}, {"transition": "(-1/-2)", "above_valence_band_eV": {"HSE06": 1.24, "r2SCAN": 0.56, "r2SCAN_in_the_large_cell": 0.48}, "below_conduction_band_in_HSE06_eV": 2.15}, {"transition": "(-2/-3)", "above_valence_band_eV": {"HSE06": 1.35, "r2SCAN": 0.38}, "below_conduction_band_in_HSE06_eV": 2.03}, {"transition": "(-3/-4)", "above_valence_band_eV": {"HSE06": 0.32, "r2SCAN": -0.36}, "below_conduction_band_in_HSE06_eV": 3.07}]}}, "states": [{"method": "HSE06", "charge": 2, "stable_for_fermi_levels_eV": [0.0, 0.36], "net_spin_μB": 3, "structure": "One O lies between the sites, with 1 O at 1.18 Å. One F lies on a 3-fold site of O, with 2 Ti at 1.94 to 2.01 Å and 1 O at 2.44 Å. A 6-fold site of Ti is empty, 1.12 Å from the O and 2.21 Å from the F. A 3-fold site of O is empty, 1.25 Å from the O and 3.19 Å from the F. The two empty sites are 1.95 Å apart. Those two atoms are 2.44 Å apart. Of the host's other atoms, these have drawn apart: O–Ti from 1.95 to 2.62 Å. Its largest moments, in μB, are 1.05 on O, 0.88 on O and 0.86 on O.", "energy_eV": {"HSE06": 2267.188}, "of_which_Kumagai_Oba_correction_eV": -0.407, "nearest_atoms": ["O -0.26 -0.42 0.46", "F -0.27 0.51 -1.79", "O -0.47 -1.51 0.05", "Ti 0.77 -0.59 -3.00", "Ti -1.72 1.88 -1.55", "O 2.14 0.96 -0.08", "O 1.63 -1.44 -1.71", "O 1.71 -1.40 1.60", "Ti 0.80 -0.64 3.15", "Ti -1.79 2.01 1.38", "O -2.52 0.94 -3.04", "O -0.73 2.74 -3.05", "O -2.47 0.93 -0.08", "O -2.40 0.87 2.81", "O 2.03 0.83 2.83", "O -0.66 2.63 2.83", "O 2.10 0.90 -3.05", "O -0.68 2.65 -0.06"]}, {"method": "HSE06", "charge": 1, "stable_for_fermi_levels_eV": [0.36, 1.07], "net_spin_μB": 2, "structure": "One O lies between the sites, with 1 O at 1.18 Å. One F lies on a 3-fold site of O, with 2 Ti at 1.94 to 2.02 Å and 1 O at 2.45 Å. A 3-fold site of O is empty, 1.15 Å from the O and 2.66 Å from the F. A 6-fold site of Ti is empty, 1.14 Å from the O and 2.19 Å from the F. The two empty sites are 1.95 Å apart. Those two atoms are 2.45 Å apart. Of the host's other atoms, these have drawn apart: Ti–O from 1.95 to 2.71 Å. Its largest moments, in μB, are 1.02 on O and 0.88 on O.", "energy_eV": {"HSE06": 2267.547}, "of_which_Kumagai_Oba_correction_eV": -0.194, "nearest_atoms": ["O 0.10 -0.73 0.32", "F -0.98 1.20 -0.75", "O -0.98 -0.94 0.75", "Ti -0.15 0.32 -2.27", "Ti -2.37 2.65 -0.50", "O 1.44 1.65 0.94", "O -0.97 1.13 2.56", "O 0.98 -0.78 2.65", "Ti 2.49 -2.31 -0.49", "O -3.22 1.65 -2.03", "O -1.44 3.44 -2.04", "O 1.34 1.52 -1.97", "O 1.40 -2.97 0.93", "O 1.36 -2.91 -1.95", "O 3.12 -1.16 -1.95", "O -1.40 -1.18 -1.99", "O 3.14 -1.18 0.91"]}, {"method": "HSE06", "charge": 0, "stable_for_fermi_levels_eV": null, "net_spin_μB": 1, "structure": "One O lies between the sites, with 1 O at 1.29 Å and 1 Ti at 2.24 Å. One F lies on a 3-fold site of O, with 2 Ti at 1.97 to 1.99 Å and 1 O at 2.56 Å. A 6-fold site of Ti is empty, 1.67 Å from the O and 2.20 Å from the F. A 3-fold site of O is empty, 1.08 Å from the O and 2.96 Å from the F. The two empty sites are 1.98 Å apart. Those two atoms are 2.68 Å apart. Its largest moments, in μB, are 0.56 on O and 0.39 on O.", "energy_eV": {"HSE06": 2268.893}, "of_which_Kumagai_Oba_correction_eV": 0}, {"method": "HSE06", "charge": -1, "stable_for_fermi_levels_eV": null, "net_spin_μB": 0, "structure": "One O lies between the sites, with 1 O at 1.44 Å and 2 Ti at 1.94 to 2.14 Å. One F lies on a 3-fold site of O, with 2 Ti at 1.93 to 2.04 Å. A 6-fold site of Ti is empty, 2.83 Å from the O and 2.14 Å from the F. A 3-fold site of O is empty, 1.01 Å from the O and 3.13 Å from the F. The two empty sites are 1.95 Å apart. Those two atoms are 3.81 Å apart.", "energy_eV": {"HSE06": 2270.198}, "of_which_Kumagai_Oba_correction_eV": 0.202}, {"method": "HSE06", "charge": -2, "stable_for_fermi_levels_eV": null, "net_spin_μB": 1, "structure": "One F lies on a 3-fold site of O, with 2 Ti at 1.94 to 2.03 Å. A 6-fold site of Ti is empty, 2.15 Å from the F. Its largest moments, in μB, are 0.86 on O.", "energy_eV": {"HSE06": 2271.54}, "of_which_Kumagai_Oba_correction_eV": 0.406}, {"method": "HSE06", "charge": -3, "stable_for_fermi_levels_eV": [1.07, 3.38], "net_spin_μB": 0, "structure": "One F lies on a 3-fold site of O, with 2 Ti at 1.94 to 2.04 Å. A 6-fold site of Ti is empty, 2.16 Å from the F.", "energy_eV": {"HSE06": 2271.818}, "of_which_Kumagai_Oba_correction_eV": 0.557, "nearest_atoms": ["F 0.48 0.48 -0.83", "Ti -0.57 -0.57 -2.06", "Ti 1.92 1.92 -0.63", "O 0.99 -1.96 0.83", "O -1.96 0.99 0.83", "O -1.46 -1.46 2.48", "O 0.49 0.49 2.50", "O -1.46 -1.46 -0.84", "O 2.73 0.93 -2.13", "O 0.93 2.73 -2.13"], "next_state_found": {"method": "HSE06", "higher_by_eV": {"HSE06": 0.21}, "net_spin_μB": 0, "structure": "One F lies on a 3-fold site of O, with 2 Ti at 2.00 to 2.01 Å and 1 O at 2.46 Å. A 6-fold site of Ti is empty, 2.07 Å from the F."}}], "search": {"charges_tried": [-5, -4, -3, -2, -1, 0, 1, 2], "r2SCAN_relaxations_in_the_small_cell": 453, "r2SCAN_relaxations_in_the_main_cell": 45, "HSE06_relaxations": 25}, "host_crystal": {"lattice": "relaxed in r²SCAN", "primitive_cell_Å": ["0.0000 0.0000 2.9535", "4.5969 0.0000 0.0000", "0.0000 4.5969 0.0000"], "atoms_Å": ["Ti 0.0000 0.0000 0.0000", "Ti 2.2985 2.2985 1.4767", "O 1.4004 1.4004 0.0000", "O 3.1965 3.1965 0.0000", "O 0.8980 3.6989 1.4767", "O 3.6989 0.8980 1.4767"], "static_permittivity_in_r2SCAN_xx_yy_zz": ["taken as 300, since a polar vibration is very soft", "taken as 300, since a polar vibration is very soft", "taken as 300, since a polar vibration is very soft"], "supercells": {"small": {"atoms": 78, "nearest_image_Å": 9.7}, "main": {"atoms": 144, "nearest_image_Å": 12.8, "matrix": [[3, 0, 2], [-3, 2, 0], [-3, 0, 2]], "k_point": [0.23, -0.23, 0.25]}, "large": {"atoms": 324, "nearest_image_Å": 16.4}}}, "notes_on_the_results": {"notes_with_values_in_HSE06_unless_they_name_another_method": ["This host has a very soft polar vibration, so its defects' energies depend more than most on the cell and the lattice.", "F_O–v_Ti(+2) is metastable: in r²SCAN the same atoms are 0.99 eV lower as another defect, which isn't counted and wasn't itself searched. There: One O lies 0.83 Å from a 6-fold site of Ti, with 2 O at 1.34 to 1.36 Å. One F lies on a 3-fold site of O, with 2 Ti at 1.95 to 1.99 Å. A 3-fold site of O is empty, 1.63 Å from the O and 2.84 Å from the F. Those two atoms are 2.61 Å apart. Its largest moments, in μB, are 0.38 on O, 0.31 on O and 0.25 on O.", "F_O–v_Ti(+2) has more of the host's atoms off their sites than at -3, so its further carriers may be held by the rearranged host as much as by the defect.", "F_O–v_Ti(+2) wasn't searched in full, and its shape wasn't carried to further charges.", "F_O–v_Ti(+1) has more of the host's atoms off their sites than at -3, so its further carriers may be held by the rearranged host as much as by the defect.", "F_O–v_Ti(0) has more of the host's atoms off their sites than at -3, so its further carriers may be held by the rearranged host as much as by the defect.", "In r²SCAN, at some Fermi levels, the atoms of F_O–v_Ti are lower as another defect of charge +2, which isn't counted. There: One O lies 0.83 Å from a 6-fold site of Ti, with 2 O at 1.34 to 1.36 Å. One F lies on a 3-fold site of O, with 2 Ti at 1.95 to 1.99 Å. A 3-fold site of O is empty, 1.63 Å from the O and 2.84 Å from the F. Those two atoms are 2.61 Å apart. Its largest moments, in μB, are 0.38 on O, 0.31 on O and 0.25 on O.", "v_Ti(0) has more of the host's atoms off their sites than at -4, so its further carriers may be held by the rearranged host as much as by the defect.", "As the cell gives it, v_Ti would also take the charge -5 within 0.3 eV of the conduction band. That isn't counted, as those electrons may be the host's own, and so may those of any level as near to that band.", "v_Ti(+1) has a state in which atoms of the host have joined or left their sites to take the further holes, which isn't counted. It would lie under the less positive charges for a Fermi level below 1.05 eV.", "In HSE06 the host traps a hole by itself, 0.20 eV from the band's edge, so a further one that a defect holds no more than 0.05 eV deeper isn't counted.", "In HSE06 the host traps an electron by itself, 0.10 eV from the band's edge, so a further one that a defect holds no more than 0.05 eV deeper isn't counted."]}, "run_times": ["search of many r²SCAN relaxations, four at a time, in the small cell, 13 runs (77 to 78 atoms): 395 to 2,957 s each on 16 vCPUs (AMD EPYC, Intel Xeon).", "r²SCAN relaxation, in the main cell, 51 runs: 44 to 379 s each on 8 vCPUs (AMD EPYC, Intel Xeon).", "HSE06 band edges, in the primitive cell (6 atoms): 9 s on 32 vCPUs (AMD EPYC).", "r²SCAN band edges, in the primitive cell, 2 runs (6 atoms): 6 to 11 s each on 32 vCPUs (AMD EPYC).", "HSE06 relaxation, in the main cell, 26 runs: 6 to 36 s each on one H100.", "r²SCAN relaxation, in the large cell: 66 s on 32 vCPUs (AMD EPYC).", "r²SCAN relaxation, in the large cell, 2 runs: 7 to 14 s each on one H100."]}